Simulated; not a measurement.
{"formula": "Sr13Mg2", "space_group": "P-1", "property": "plasma frequency and Fermi velocity", "method": {"name": "r²SCAN", "program": "The DFT code and BoltzTraP2 26.3.1", "known_error": "In our tests on 28 metals, its plasma frequencies missed the measured ones by 13% in the median and were mostly too high, most of all in the magnets Fe and FeSn, at 1.7 and 2.6 times the measured."}, "notes": ["BoltzTraP2 interpolated the bands from 3122 irreducible k-points. The sums over the Fermi surface are at 300 K, without spin–orbit coupling. The plasma frequency is Drude's, unscreened. All electrons are taken to have one mean free path λ, which isn't calculated. Correlations that make electrons heavier are left out.", "These are the figures of the magnetic order that is given, and can change much with that order."], "caution": "The crystal's structure or ground state is in some doubt; see the notes after the results.", "structure": {"cell": {"a": 7.554, "b": 9.936, "c": 11.344, "alpha": 69.35, "beta": 77.67, "gamma": 81.54}, "sites": [["Sr", "1a", 0, 0, 0], ["Sr", "2i", 0.0378, 0.4183, 0.7027], ["Sr", "2i", 0.2141, 0.1759, 0.2357], ["Sr", "2i", 0.2572, 0.5992, 0.937], ["Sr", "2i", 0.2723, 1.0016, 0.6391], ["Sr", "2i", 0.4426, 0.3844, 0.411], ["Sr", "2i", 0.4769, 0.7973, 0.1576], ["Mg", "2i", 0.1402, 0.7781, 0.4653]], "relaxed_in": "r²SCAN", "starting_structure": "a calculated one from the Alexandria database"}, "values": {"plasma_frequency_eV": 1.27, "rms_fermi_velocity_1e5_m_per_s": 1.94, "resistivity_times_mean_free_path_1e-16_ohm_m2": 67.5, "lowest_plasma_frequency_eV": 1.11, "highest_plasma_frequency_eV": 1.46, "resistivity_times_mean_free_path_along_best_axis_1e-16_ohm_m2": 54.1, "resistivity_times_mean_free_path_along_worst_axis_1e-16_ohm_m2": 82.0}, "ground_state": {"method": "r²SCAN", "program": "dft", "energy_above_hull_meV_per_atom": 30, "magnetic_order": "ferromagnetic", "kind_of_order_is_decided_in_this_method": false}, "notes_on_the_results": {"notes": ["The plasma frequency is 1.46 eV at 8° from [01−1], 1.21 at 17° from [1−1−1] and 1.11 at 2° from a, with a root mean square of 1.27.", "The resistivity times λ is 54.1 × 10⁻¹⁶ Ω m² at 10° from [01−1], 72.6 at 18° from [1−1−1] and 82.0 at 25° from a, with a harmonic mean of 67.5.", "The mean plasma frequency is 0.81 eV for the majority spin and 0.97 eV for the minority spin, which add in squares. In these sums the two spins have 0.57 and 0.27 states per eV and atom, with root-mean-square velocities of 1.50 and 2.64 × 10⁵ m/s. With one relaxation time, the current's spin polarisation is 18%, in favour of the minority spin.", "The remaining notes are on the crystal's structure and ground state.", "The magnetic order is undecided, since a rougher run with opposed spins, which are slight within the atomic spheres, ended near or below parallel spins and wasn't followed up. DFT often gives a metal weak moments that the real one lacks, so this one's may not be real.", "A distortion to a lower symmetry shifts atoms by up to 0.02 Å, which is averaged out in the structure that is given."]}, "run_times": {"this_property": ["r²SCAN single point with band energies, 13 runs (15 atoms, 120 k-points, spin-polarised): from 6.6 min (bands at 58 k-points) to 14 min (bands at 781 k-points) on 16 vCPUs (AMD EPYC), summing to 2.0 h.", "BoltzTraP2, band interpolation and Boltzmann transport, 5 runs (15 atoms): from 3 s (22 bands, 58 irreducible k-points) to 68 s (23 bands, 3,122 irreducible k-points) on 4 vCPUs (AMD EPYC), summing to 88 s.", "Together these used 32 vCPU-hours."]}}